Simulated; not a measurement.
{"formula": "LaMnPoO6", "space_group": "C2/c", "property": "refractive index and optical absorption", "method": {"name": "r²SCAN+U by independent particles, moved to HSE06's gap, without excitons, local fields, phonons or spin–orbit coupling", "program": "dft", "known_error": "We have no test on magnets, and in our tests on 54 other crystals with direct gaps over 1.2 eV, it missed the refractive index measured below the gap by 3% on average."}, "notes": ["The onsets share the error of HSE06's gap. In our tests on 44 magnetic insulators of 3d metals, HSE06 missed the measured gap, mostly an edge of absorption, by 0.7 eV on average, and was usually too wide.", "The remaining notes are on the crystal's structure and ground state.", "Nearly all the compounds of Po from which the hull is built are copies of like elements' compounds, so a missing competing phase is likelier than usual.", "In our tests on oxides, the gap in r²SCAN with a U missed measured ones by 0.5 eV on average, and was about as often too wide as too narrow.", "r²SCAN+U can choose the wrong magnetic order, or give one to a crystal that really has none.", "With a U, an order of the d orbitals can distort a crystal far more than it really does."], "caution": "Some of these results are doubtful; see the notes after them.", "structure": {"cell": {"a": 5.476, "b": 9.006, "c": 10.475, "beta": 91.78}, "sites": [["La", "4a", 0, 0, 0], ["Mn", "4e", 0, 0.3268, 0.25], ["Po", "4e", 0, 0.6648, 0.25], ["O", "8f", 0.1313, 0.4863, 0.3553], ["O", "8f", 0.1721, 0.1911, 0.8672], ["O", "8f", 0.1807, 0.1787, 0.3509]], "relaxed_in": "r²SCAN+U (U = 1.7 eV on Mn)", "starting_structure": "a guess, made by putting other elements into another crystal's structure, with its cell estimated from like compounds, by learned potentials and a fit to DFT's volumes"}, "values": {"refractive_index_at_long_wavelengths": 2.1, "electronic_permittivity": 4.4, "refractive_index_at_589_nm": 2.21, "refractive_index_at_589_nm_by_polarisation": {"at 26° from c": 2.12, "at 28° from a": 2.19, "along b": 2.31}, "birefringence_at_long_wavelengths": 0.165, "birefringence_at_589_nm": 0.187, "abbe_number": null, "onset_of_direct_absorption_at_1_per_μm_eV": 2.3, "onset_above_band_gap_eV": 0.27, "onset_of_direct_absorption_at_10_per_μm_eV": 3.89, "direct_absorption_at_589_nm_per_μm": 0.0074, "efficiency_of_an_ideal_solar_cell_0.5_μm_thick_by_direct_absorption_percent": 11.0}, "ground_state": {"method": "r²SCAN+U", "program": "dft", "energy_above_hull_meV_per_atom": 101, "magnetic_order": "antiferromagnetic"}, "notes_on_the_results": {"notes": ["Every transition is moved up by 1.13 eV, which makes the least direct gap 2.03 eV, as in HSE06. That is also its band gap.", "The transition across r²SCAN+U's least direct gap is forbidden or nearly so: its Kane energy 2|p|²/m is under 0.01 eV. The first transition at that point whose mean Kane energy is 1 eV or more lies 2.05 eV higher.", "Some polarisation reaches 1 per μm at 2.28 eV, and at 2.43 eV all of them do, a spread of 0.15 eV. The first polarisation lies at 35° from c and the last at 29° from a, 82° apart.", "Up to 9 eV, the mean ε₂, smoothed by 0.1 eV, has peaks of 0.43 at 2.5 eV, 3.8 at 4.7 eV and 6.7 at 8.4 eV.", "Light of 589 nm lies above the direct gap, so the index there is the real part of a complex one, which we haven't tested and which can change fast with the wavelength. The mean index doesn't rise from 656 nm to 486, where it is 2.17 and 2.15, so it has no Abbe number.", "Sunlight (AM1.5G) offers 14.0 mA/cm² above the band gap of 2.03 eV, of which a film 500 nm thick on a mirror, with no reflection at its front, absorbs 7.0. With only the radiative loss of a perfect absorber with that gap, a film's efficiency would be 11.0%. That is as uncertain as the absorption near the edge.", "The shift exceeds the gap that it corrects, so the strength of the absorption near the edge is uncertain. Where that absorption is strong, the index is uncertain too, even at long wavelengths. In a magnet one shift for all transitions is crude, and those within an ion's own shell, which colour many such crystals, are missing. If p, d or f levels of Po form a band edge, spin–orbit coupling mixes them, which can brighten a weak or forbidden transition, though not one that parity forbids, and can shrink the spread between polarisations. r²SCAN+U misplaces the f levels of La, so the transitions from or to them are unreliable.", "The remaining notes are on the crystal's structure and ground state.", "The crystal's relaxation began in space group P-31c with 18 atoms in the primitive cell, and didn't keep that symmetry.", "The ground state's band edges weren't searched for again with spin–orbit coupling, so its gap with that may be too wide."]}, "run_times": {"this_property": ["HSE06 single point with band energies (36 atoms, 16 k-points, bands at 4 k-points, spin-polarised): 1.7 min on 32 vCPUs (Intel Xeon).", "r²SCAN+U single point with independent-particle optics, 2 runs (36 atoms, 72 k-points, spin-polarised): 31 s (1 k-point for the optics, 115 empty bands) and 2.0 h (178 empty bands, k·p interpolation between the k-points) on 16 vCPUs.", "Together these used 33 vCPU-hours."]}}